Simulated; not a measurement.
{"formula": "Ti5Nb2Pt", "space_group": "I4/mmm", "property": "altermagnetism and spin splitting", "method": {"name": "r²SCAN", "program": "dft", "known_error": "Its classing of a given order agreed with a second analysis for all 137 antiferromagnets in our tests, so it is as sure as the calculated order and structure."}, "notes": ["The values leave out spin–orbit coupling.", "The remaining notes are on the crystal's structure and ground state.", "r²SCAN can give a metal moments that are too large, or that the real one lacks, and can choose the wrong order."], "caution": "The crystal's structure or ground state is in some doubt; see the notes after the results.", "values": {"is_altermagnet": false, "largest_spin_moment_within_a_sphere_μB": 0.94}, "structure": {"cell": {"a": 6.448, "c": 6.399}, "sites": [["Ti", "2a", 0, 0, 0], ["Ti", "8f", 0.25, 0.25, 0.25], ["Nb", "4c", 0, 0.5, 0], ["Pt", "2b", 0, 0, 0.5]], "relaxed_in": "r²SCAN", "starting_structure": "a calculated one from the Alexandria database"}, "ground_state": {"method": "r²SCAN", "program": "dft", "energy_above_hull_meV_per_atom": 84, "magnetic_order": "antiferromagnetic"}, "notes_on_the_results": {"notes": ["In the calculated order, spins are opposed in half of the Ti1–Ti1 pairs at 5.57 Å and in all at 6.40 Å. An element's sites are numbered as they come in the structure. The real crystal's pattern can be another.", "It isn't an altermagnet, since a translation takes one spin's atoms to the other's, which makes the two spins' bands the same at every k-point. None of the orders that were searched is one.", "The remaining notes are on the crystal's structure and ground state.", "In its magnetic order, a distortion shifts atoms by up to 0.01 Å, which is averaged out in the structure that is given."]}}